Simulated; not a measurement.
{"formula": "Ni21In2P6", "space_group": "Fm-3m", "property": "orbital make-up of the electronic states", "method": {"name": "r²SCAN, with Löwdin's projections of the states", "program": "our DFT code", "known_error": "In our tests on 61 crystals, our DFT code and VASP agreed within 0.05 eV on a centre and 1 point on a share nine times in ten, but another choice of orbitals often changes a share by 10 to 60% of itself, and typically moves a centre by 0.1 eV, or by 0.3 for an early metal's d and 0.7 for a metal's p."}, "notes": ["Our DFT code projects the states on free atoms' orbitals, made orthogonal by Löwdin's method, and our own script averages over energy, so counts and shares are approximate.", "A shell's centre is the mean energy of the middle 80% of its filled states, over all its element's atoms, and its marks are the means around their 10% and 90% points. Its count includes its share of the bonds, so a formally empty shell has one too.", "Energies are from the Fermi level, and states are counted down to −12 eV, or −17 for In 5s, In 5p and P 3p. A shell may have gaps between its marks, so its centre is a mean and needn't be a level. Weight in a distant band can pull a mark far out, and the centre too.", "Densities of states are of both spins, and are converged to about 5%, except beside narrow peaks and in dips. Those at the Fermi level are averaged over about 0.1 eV, so beside a steep edge they take in its tail.", "The rest of the states lies in shells that aren't named, such as most elements' outer s, or in no orbital, as between the atoms. Most metals' empty p shells aren't projected on, so their neighbours' counts and shares take in part of that weight.", "These states are calculated without spin–orbit coupling, which would split In 5p."], "structure": {"cell": {"a": 10.999}, "sites": [["Ni", "4a", 0, 0, 0], ["Ni", "32f", 0.3849, 0.3849, 0.3849], ["Ni", "48h", 0, 0.1741, 0.1741], ["In", "8c", 0.25, 0.25, 0.25], ["P", "24e", 0.262, 0, 0]], "relaxed_in": "r²SCAN", "starting_structure": "a calculated one from the Materials Project"}, "values": {"filled_shells": {"Ni 3d": {"electrons_per_atom": 8.9, "centre_eV": -2.15, "lower_mark_eV": -4.2, "upper_mark_eV": -0.7}, "In 5s": {"electrons_per_atom": 1.3, "centre_eV": -6.85, "lower_mark_eV": -8.5, "upper_mark_eV": -3.9}, "In 5p": {"electrons_per_atom": 2.6, "centre_eV": -3.76, "lower_mark_eV": -7.1, "upper_mark_eV": -1.6}, "P 3p": {"electrons_per_atom": 3.8, "centre_eV": -6.13, "lower_mark_eV": -7.9, "upper_mark_eV": -3.0}}, "states_at_the_fermi_level_per_eV_per_atom": 0.39, "mean_states_per_eV_per_atom_in_ranges_from_the_fermi_level": {"−1.5 to 0 eV": 1.41, "−0.3 to 0 eV": 0.58, "0 to 0.3 eV": 0.33, "0 to 1.5 eV": 0.38}, "shares_at_the_fermi_level_percent": {"Ni 3d": 76, "P 3p": 7, "In 5s": 5, "In 5p": 2, "the rest": 10}, "states_at_the_fermi_level_per_eV_per_atom_of_its_element": {"Ni 3d": 0.41, "In 5s": 0.26, "In 5p": 0.11, "P 3p": 0.14}}, "ground_state": {"method": "r²SCAN", "program": "our DFT code", "energy_above_hull_meV_per_atom": 0, "magnetic_order": "none"}, "notes_on_the_results": {"notes": ["Within 1.5 eV of the Fermi level the density of states, per eV and atom and averaged over about 0.1 eV, is highest (2.27) at the lower end of that range. Within 1.5 eV of the Fermi level it is lowest (0.26) at +0.15 eV."]}, "run_times": {"this_property": ["Our DFT code, r²SCAN single point with density of states (29 atoms, 6×6×6 k-mesh, 11×11×11 k-mesh for the density of states): 50 s on 16 vCPUs (AMD EPYC)."]}}